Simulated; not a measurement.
{"formula": "Y3Pd2Sn3", "space_group": "Cmcm", "property": "optical response and colour of a metal", "method": {"name": "r²SCAN", "program": "dft", "known_error": "In our tests on 21 metals, its reflectance near 633 nm missed the measured one by 4 percentage points in the median, but by 19 to 28 in copper, TiN and AuAl₂, and in an earlier test by 38 in VN."}, "notes": ["The spectrum is that of independent particles, without local fields or spin–orbit coupling. The free electrons' damping isn't calculated, but taken as 0.1 eV. The transitions between bands are smeared by 0.1 eV, and their lifetimes, which would smooth peaks and dips, are left out.", "A reflectance is a flat surface's at normal incidence, and the colour is that of its mirror reflection in daylight. They and ε are means over polarisations. The film is free-standing and has that mean ε, and the sunlight is AM1.5G. The sphere is far smaller than the wavelength, and a value for a range is a mean over photon energy.", "The lowest plasmon is taken as the first energy at which ε₁ rises through zero with an ε₂ under 2, or under 5 if that zero is sharp. The strongest peak of energy loss can lie far higher. Over 8 eV ε₁ often grazes zero, so the plasmon can be many eV wide, and another zero could have counted. Its energy hasn't been tested against measurement."], "values": {"unscreened_plasma_energy_of_free_electrons_eV": 2.57, "least_unscreened_plasma_energy_over_polarisations_eV": 1.89, "polarisation_of_plasmon_and_onset": "along a", "lowest_plasmon_eV": 13.5, "interband_onset_eV": null, "reflectance_percent": {"450 nm": 44, "550 nm": 46, "633 nm": 46, "650 nm": 47}, "permittivity_at_633_nm": {"ε1": 2.5, "ε2": 15}, "interband_ε2": {"0.5 eV": 39, "0.75 eV": 40, "1 eV": 29, "1.25 eV": 24, "1.5 eV": 20, "2 eV": 15, "3 eV": 11, "5 eV": 8.4}, "colour_CIELAB": {"L*": 73, "a*": -1, "b*": 2, "C*": 3}, "sunlight_absorbed_by_an_opaque_piece_percent": 49, "daylight_through_a_10_nm_film_percent": 30, "width_of_hyperbolic_range_eV": 0.0, "absorption_of_a_small_sphere_in_water_um2_per_um3": {"400 to 700 nm": 17, "700 to 1350 nm": 6.2}, "mean_interband_ε2_from_800_to_2500_nm": 31}, "structure": {"cell": {"a": 4.539, "b": 10.931, "c": 15.185}, "sites": [["Y", "4c", 0, 0.1458, 0.25], ["Y", "8f", 0, 0.4164, 0.1096], ["Pd", "8f", 0, 0.2949, 0.6058], ["Sn", "4c", 0, 0.8546, 0.25], ["Sn", "8f", 0, 0.1232, 0.0375]], "relaxed_in": "r²SCAN", "starting_structure": "a guess, made by putting other elements into another crystal's structure, and relaxing or resizing it with learned potentials"}, "ground_state": {"method": "r²SCAN", "program": "dft", "energy_above_hull_meV_per_atom": 7, "magnetic_order": "none"}, "notes_on_the_results": {"notes": ["The free electrons' plasma energy is 2.57 eV (3.1 along a, 2.6 along b and 1.9 along c). The plasmon is given for light polarised along a, where the crystal conducts best. That polarisation's ε₁ first rises through zero at 0.80 eV, but with an ε₂ of 20 that is too damped to count as a plasmon. The lowest zero that is sharp, or has little loss, is the plasmon at 13.50 eV.", "Up to 8 eV, the mean ε₂ of the transitions between bands has a local peak of 45 at 0.6 eV. For light polarised along a, the ε₂ of the transitions between bands is already over 1 at 0.3 eV, the lowest energy that is looked at, so no onset is given. A clear window, in which it stays under 1 just above the plasmon, is looked for only where the plasmon lies under 5 eV.", "At 633 nm, depending on the polarisation, it reflects 42% along a, 47% along b and 49% along c, a contrast of 7 points.", "The absorption of a small sphere of it in water has no strong, clear peak between 0.5 and 5 eV, but rises to 58 μm² per μm³ by 5 eV. The sphere's plasmon needs ε₁ near −3.5 and a small ε₂.", "From 0.3 eV, the lowest energy that is looked at, to 1.07 eV, ε₁ is negative for one polarisation and positive for another, and that is the widest of several such stretches. But to count as hyperbolic it has to be larger in size than ε₂ in both, and no such range is 0.05 eV wide. Within that stretch it comes nearest at 0.37 eV, where ε is −42 + 67i along a, 15 + 34i along b and 26 + 39i along c."]}, "run_times": {"this_property": ["r²SCAN single point with independent-particle optics (16 atoms, 160 k-points, 40-point k-mesh for the optics, 267 bands, k·p interpolation between the k-points): 3.3 min on 4 vCPUs (AMD EPYC)."]}}